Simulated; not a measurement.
{"formula": "WCo2Pt", "space_group": "I-4m2", "property": "magnetic moments under pressure", "method": {"name": "r²SCAN, from cells of slightly less and more volume with the shape and atoms relaxed, at 0 K", "program": "dft", "known_error": "In our tests of r²SCAN on three strongly magnetic metals, the net moment's fall with pressure was within 12% of the measured one in two of them, but three times too small in YFe₂, and in 29 crystals whose d ln m/d ln V was 1 or more, another meta-GGA found no magnetic order in half, and typically differed by a factor of two in the rest."}, "notes": ["The values leave out spin–orbit coupling.", "The remaining notes are on the crystal's structure and ground state.", "r²SCAN puts the magnetic metals Cr, Fe and Co too low in energy beside many of their compounds, so one that has been made can seem unstable, most of all where that element is among its competing phases.", "r²SCAN can give a metal moments that are too large, or that the real one lacks, and can choose the wrong order."], "values": {"log_moment_slope_with_log_volume": 2.12, "hydrostatic_bulk_modulus_GPa": 251}, "structure": {"cell": {"a": 3.708, "c": 7.575}, "sites": [["W", "2a", 0, 0, 0], ["Co", "2b", 0, 0, 0.5], ["Co", "2c", 0, 0.5, 0.25], ["Pt", "2d", 0, 0.5, 0.75]], "relaxed_in": "r²SCAN", "starting_structure": "a calculated one from the Alexandria database"}, "ground_state": {"method": "r²SCAN", "program": "dft", "energy_above_hull_meV_per_atom": 77, "magnetic_order": "ferromagnetic"}, "notes_on_the_results": {"notes": ["With 2% less and more volume (steps of 0.02 in ln V), and the shape and atoms relaxed, in the same magnetic order, the pressure changes by +5.31 and −4.72 GPa, which is a bulk modulus of 251 GPa. Each 1% of volume changes a by 0.38% and c by 0.23%.", "The integral of the spin density's size, which is 0.85 μB per atom, changes by −4.13% when squeezed and by +4.35% when stretched, so d ln m/d ln V is 2.12. The net moment changes by −0.076 and +0.083 μB per formula unit."]}, "run_times": {"this_property": ["r²SCAN relaxation in a fixed cell, 7 runs (4 atoms, 3,888 k-points, spin-polarised, 1 step): 22 to 35 s each on 16 vCPUs (Intel Xeon), summing to 3.2 min."]}}